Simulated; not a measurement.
{"formula": "Tl2AuAsSe4", "space_group": "C2", "property": "Mössbauer parameters", "of": {"nucleus": "197Au"}, "method": {"name": "r²SCAN+rVV10", "program": "dft", "known_error": "Those of linear gold(I) were 11 to 38% too small, and those of square-planar gold(III) up to 1.9 mm/s off, most of all where the measured one is near zero."}, "notes": ["Spin–orbit coupling is left out, which can move the gradients at and beside Tl and Au. In our tests it moved some heavy elements' by next to nothing, and Bi's in Bi₂Se₃ by over half.", "The remaining notes are on the crystal's structure and ground state.", "Without spin–orbit coupling, a narrow gap in r²SCAN+rVV10 of a compound of Sb, Te, Hg or Tl can be too wide as well as too narrow."], "values": {"sites": {"Au": {"isomer_shift_mm_per_s": null, "quadrupole_splitting_mm_per_s": -3.67, "Vzz_1e21_V_per_m2": -34.5, "asymmetry": 0.12, "Vzz_axis": "towards a neighbouring Se"}}}, "structure": {"cell": {"a": 10.55, "b": 7.972, "c": 7.504, "beta": 133.73}, "sites": [["Tl", "2a", 0, 0, 0], ["Tl", "2b", 0, 0.2187, 0.5], ["Au", "2a", 0, 0.6061, 0], ["As", "2b", 0, 0.7385, 0.5], ["Se", "4c", 0.1494, 0.5701, 0.4285], ["Se", "4c", 0.2188, 0.8867, 0.8584]], "relaxed_in": "r²SCAN+rVV10", "starting_structure": "a calculated one from the Alexandria database"}, "ground_state": {"method": "r²SCAN+rVV10", "program": "dft", "energy_above_hull_meV_per_atom": 67, "magnetic_order": "none"}, "notes_on_the_results": {"notes": ["The parameters are for atoms at rest. Velocities are for the γ ray of 77.3 keV. The splitting has the sign of eQVzz, for the ground level's tabulated quadrupole moment Q of +547 mb (Stone, IAEA, INDC(NDS)-0833, 2021).", "At Au the isomer shift comes out as +1.40 mm/s.", "By Löwdin's projections in the DFT code, Au's d orbitals hold 9.65 electrons, and dxy + dx²−y² − (dxz + dyz)/2 − dz² is +0.19, with z along the axis of Vzz. These counts move charge from anions to cations, so they compare only between sites with like neighbours, and to about 0.03 electron. A positive imbalance makes Vzz more positive, but uneven p orbitals, which aren't counted, often outweigh it.", "The isomer shift is against a source in Pt, from the density at the nucleus by a straight line that is fitted to the measured shifts of 12 sites. It misses those by nearly a fifth of their range, so the shift isn't given as a value."]}, "run_times": {"this_property": ["r²SCAN+rVV10 single point with electric field gradients (8 atoms, 180 k-points): 70 s on 4 vCPUs (Intel Xeon).", "r²SCAN+rVV10 single point (8 atoms, 180 k-points): 62 s on 4 vCPUs (Intel Xeon).", "Together these used 8.8 vCPU-minutes."]}}